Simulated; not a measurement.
{"formula": "C8H12S2", "space_group": "Cmce", "property": "effective masses", "method": {"name": "r²SCAN+rVV10 without spin–orbit coupling or phonons, as the bare bands' conductivity masses, averaged over each edge's carriers at 300 K", "program": "The DFT code and BoltzTraP2 26.3.1", "known_error": "We have no test on crystals of molecules, whose masses depend strongly on the functional, and whose real carriers often hop as small polarons."}, "notes": ["A carrier's mass is the harmonic mean over directions.", "The distance to the next band is the least at one k-point, among the states within 0.1 eV of the edge.", "The remaining notes are on the crystal's structure and ground state.", "In a crystal of molecules, the gap in r²SCAN+rVV10 was typically 35 to 45% narrower than by G₀W₀ in our tests."], "structure": {"cell": {"a": 13.406, "b": 7.301, "c": 8.111}, "sites": [["C", "16g", 0.0499, 0.2437, 0.0525], ["C", "16g", 0.117, 0.114, 0.1398], ["H", "16g", 0.0769, 0.0107, 0.211], ["H", "16g", 0.0882, 0.1514, 0.4818], ["H", "16g", 0.1663, 0.1889, 0.2238], ["S", "8d", 0.2036, 0, 0]], "relaxed_in": "r²SCAN+rVV10", "starting_structure": "a measured one from the Crystallography Open Database"}, "values": {"electron_mass_mₑ": 1.2, "electron_masses_by_direction_mₑ": {"along a": 0.69, "along c": 1.8, "along b": 2.1}, "electron_density_of_states_mass_mₑ": 1.3, "effective_density_of_conduction_states_at_300_K_per_cm3": 3.8e+19, "conduction_bottom_at": "Γ", "distance_to_the_next_conduction_band_eV": 0.23, "hole_mass_mₑ": 1.4, "hole_masses_by_direction_mₑ": {"along b": 1.1, "along a": 1.4, "along c": 1.7}, "hole_density_of_states_mass_mₑ": 1.4, "effective_density_of_valence_states_at_300_K_per_cm3": 4e+19, "valence_top_at": "Γ", "distance_to_the_next_valence_band_eV": 0.4}, "ground_state": {"method": "r²SCAN+rVV10", "program": "dft", "energy_above_hull_meV_per_atom": 143, "magnetic_order": "none"}, "notes_on_the_results": {"notes": ["The remaining notes are on the crystal's structure and ground state.", "Its volume ends 8% smaller than in the measured structure from which it began. The calculation leaves out thermal and zero-point expansion."]}, "run_times": {"this_property": ["r²SCAN+rVV10 single point with band energies, 5 runs (44 atoms, 36 k-points): from 7 s (bands at 36 k-points) to 23 s (bands at 320 k-points) on 16 vCPUs, summing to 72 s.", "BoltzTraP2, band interpolation and Boltzmann transport (44 atoms, 5 bands, 334 irreducible k-points): 3 s on 4 vCPUs (AMD EPYC).", "Together these used 19 vCPU-minutes."]}}